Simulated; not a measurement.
{"formula": "Fe3RuIr4", "space_group": "Pmma", "property": "magnetic ground state among collinear orders", "method": {"name": "r²SCAN", "program": "dft", "known_error": "On metals of V to Ni other than oxides and halides in our tests, it told rightly whether a magnet has a net moment or is an antiferromagnet in 82 of 96, made strong magnets' net moments 14% too large on average, and gave moments to 13 of 22 that have no magnetic order. Its competing phases and elements may have used any of our builds. Put on one zero, their energies agreed within 0.13 meV per atom in nine of ten, but about one magnetic run in fifty ended in another state."}, "notes": ["The moments are spins alone, and a site's is that within a sphere whose radius is about 0.4 of its atom's shortest bond.", "A label such as Fe1 counts that element's sites, in the structure's order.", "The values with spin–orbit coupling rest on a further run, with no atom moved and the spins started along c. All the others leave it out.", "r²SCAN puts the magnetic metals Cr, Fe and Co too low in energy beside many of their compounds, so one that has been made can seem unstable, most of all where that element is among its competing phases.", "Plain r²SCAN's moments in the antiferromagnetic metals that we tested were about right where the measured ones are large, but 1 to 2 μB too high where those are about 2 μB or less. Plain r²SCAN also gives moments, small or large, to many metals that have no magnetic order."], "caution": "Some of these results are doubtful; see the notes after them.", "structure": {"cell": {"a": 8.67, "b": 5.442, "c": 4.555}, "sites": [["Fe", "2a", 0, 0, 0], ["Fe", "2e", 0.25, 0, 0.3592], ["Fe", "2f", 0.25, 0.5, 0.3453], ["Ru", "2b", 0, 0.5, 0], ["Ir", "4h", 0, 0.2486, 0.5], ["Ir", "4k", 0.25, 0.2459, 0.8559]], "relaxed_in": "r²SCAN", "starting_structure": "a calculated one from the Alexandria database"}, "values": {"magnetic_order": "antiferromagnetic", "kind_of_order_is_decided_in_this_method": false, "net_moment_μB_per_formula_unit": 0.0, "site_moments_μB": {"Fe1": [2.98, -2.98], "Fe2": [3.2, -3.2], "Fe3": [3.2, -3.2], "Ru": [0.2, -0.2]}, "with_spin_orbit": {"sizes_of_spin_moments_μB": {"Fe": {"from": 2.96, "to": 3.18}, "Ru": 0.19}}, "without_it_on_the_same_k_points": {"sizes_of_spin_moments_μB": {"Fe": {"from": 2.99, "to": 3.2}, "Ru": 0.18}}, "list_of_orders": [{"order": "the ground state's order (spins opposed in all of the Fe1–Fe2 pairs at 2.71 Å, none of the Fe2–Fe3 pairs at 2.72 Å and none of the Fe1–Fe2 pairs at 3.67 Å)", "energy_meV_per_magnetic_atom": -167}, {"order": "spins opposed in all of the Fe1–Fe2 pairs at 2.71 Å, all of the Fe2–Fe3 pairs at 2.72 Å and all of the Fe1–Fe2 pairs at 3.67 Å", "energy_meV_per_magnetic_atom": -164}, {"order": "spins opposed in half of the Fe1–Fe2 pairs at 2.71 Å, all of the Fe2–Fe3 pairs at 2.72 Å and half of the Fe1–Fe2 pairs at 3.67 Å", "energy_meV_per_magnetic_atom": -150}, {"order": "parallel spins", "energy_meV_per_magnetic_atom": 0}]}, "ground_state": {"method": "r²SCAN", "program": "dft", "energy_above_hull_meV_per_atom": 71}, "notes_on_the_results": {"notes": ["By their coarse meshes of k-points, the list's energies can be several meV off.", "The magnetic order is undecided, since the lowest states are too close to rank with confidence. One of them has a net moment of 2.1 μB per formula unit, and the values are for another. Spins are opposed in all of the Fe1–Fe2 pairs at 2.72 Å and in none of the Fe2–Fe3 pairs at 2.72 Å. The spins form alternating (001) layers, 1.4 to 1.6 Å apart.", "This is the lowest state found from 36 collinear starts. The list's distances and energies, per Fe, are from rougher runs with fewer k-points, on the structure relaxed from parallel spins. With the two compared states relaxed and with the full k-points, this state lies 170 meV per Fe below parallel spins. The list leaves out further states, from −145 up."]}}